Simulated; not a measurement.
{"step": "Ru(dmpd)2* → Ru(CH3C(CH)CHC(CH2)CH3)(dmpd)* + H*", "covered_by": "H*, 20 in the cell, or 11.8 a nm²", "abbreviations": {"dmpd": "2,4-dimethylpentadienyl, C7H11"}, "face": "Ru(10-15)", "about": "Part of a network of reactions for the thermal atomic layer deposition of Ru on itself. The slab was cut from the crystal at rev-vdW-DF2's lattice (a = 2.711, c = 4.276 Å), and is 7.2 Å thick, with its lowest 50% of atoms held. It has narrow (0001) terraces, between steps of both close-packed sorts. In rev-vdW-DF2's tests of this slab with Cl, CO and an adatom, a finer k-mesh than the energies' moved an energy of adsorption by up to 0.01 eV (0.6%), a wider cell (where the site was the same) by 0.01 eV (0.6%), and more held layers by 0.13 eV (7.0%), where the percentages are of those energies' mean size.", "method": "Plane-wave PAW DFT in our DFT code. rev-vdW-DF2 made the structures and vibrations, from starts that learned potentials proposed, and r²SCAN+rVV10, optB88-vdW and RPBE are single points on those structures. optB88-vdW is close kin to rev-vdW-DF2, so their agreement shows little. RPBE has no dispersion, so it binds large fragments too weakly, to the slab and to each other. A star marks what is adsorbed. Energies are electronic, with no zero-point energy unless they say so. PET-MAD ran with D3 dispersion. The slab is Ru100, with its lowest 50 atoms held, in a cell of 1.69 nm² by 25 Å, with a dipole correction. Its k-mesh is 2×2 shifted for structures and 2×2 shifted for energies, which are extrapolated from a Gaussian smearing of 0.2 eV. Each energy had a search for lower electronic states. rev-vdW-DF2's also tested for a magnet, and the other methods have spin only where it found one. In a bond or a structure the slab's atoms are marked (s) and the layer's (l), and z is from the slab's highest atom under the layer alone. Atoms count as bonded within 1.22 times the sum of their covalent radii plus 0.1 Å, and hollows of different stacking aren't told apart. Wavenumbers are with the slab held still, so by the reduced mass the stretch of a bond to one of its atoms is too low, by up to about half where that atom is much the lighter. The layer is held still too, so the stretch of a heavy atom's bond to one of its light atoms can be several times too low. The layer's copies are spectators, and whatever the equation names is added to them. Every structure has that same count, which stay whole on the slab but are arranged anew, and its energy is taken against the layer alone, as its own search arranged it, which needn't be the lowest way. What is added can squeeze the spectators into the rest of a small cell, which can cost more than on a wide face at this coverage. Only a metal atom that is added, bare or in a complex, may bond to spectators, and not if one of its ligands is their like. Any other bond to one counts as another species, and so as another step. Whether such a layer would form, or last at a process's temperature, isn't tested here. Each reactant and product is at its lowest found, in a cell of its own with the whole layer. But Ru(dmpd)2* was sought by landing the free molecule, so a lower form may lie behind a barrier. A path may pass through such a form, and the values still count from the given one.", "the_layer_alone_in_rev-vdW-DF2": {"copies_by_their_bonds": {"H to 3 Ru": 10, "H to 2 Ru": 10}}, "search": "The learned potential PET-MAD began 18 scans and 40 guesses with the bonds half made, tried tops in 128 further arrangements of the spectators, and refined the lowest. DFT tried 4 of its lowest paths, and a lower one may exist. Moves between sites, of the spectators too, are taken to be faster than the step.", "known_errors": ["Against 15 barriers of small molecules on Ru, Rh, Ir and NiAl, derived from measurements (three are those of functionals that match molecular beams, one of them RPBE), the mean absolute error was 0.41 eV (46% of the mean size) in rev-vdW-DF2, 0.50 (55%) in r²SCAN+rVV10, 0.35 (39%) in optB88-vdW and 0.16 (18%) in RPBE. On average rev-vdW-DF2 put the 7 from the gas 0.56 eV (77%) too low, the 5 splittings on the surface 0.29 eV (31%) too low and the 3 recombinations 0.28 eV (22%) too high. In rev-vdW-DF2, 29 differences between them of over 0.2 eV (0.87 on average) were 58% off, and 86% had the right sign. So rev-vdW-DF2 missed our pass mark (0.2 eV and 25%, with differences under 50% off and 85% right in sign). RPBE met it. Trends between faces are barely tested. No measured case had a halogen, a precursor or a large ligand, or was on Mo or a silicide.", "In all 26 whole reactions that were checked against tabulated enthalpies (of metal halides, carbonyls and RuO₄), all four methods put the way from the gaseous precursor to the film too far uphill, by a mean 1.6 to 1.9 eV a molecule (47% to 57% of the mean size). Their spread doesn't show this error, and how it's shared among the steps is unknown.", "That check is of clean faces. Among spectators only two values were checked, water's binding among O on Ru and CO's barrier to burning among O on Rh (with 0.44 of a layer, against the measured 0.5), and the mean absolute error was 0.18 eV (20% of the mean size) in rev-vdW-DF2, 0.33 (37%) in r²SCAN+rVV10, 0.18 (21%) in optB88-vdW and 0.27 (30%) in RPBE. These are too few for a pass.", "A lower arrangement may exist. A fragment that is no step's reactant has seldom had such a start.", "Of 161 random states and tops on covered faces, a search twice as long from another seed found one lower by over 0.1 eV for 29 (18%), by 1.12 eV at most, and only a higher one for 25. It found one for 1 of the 2 that had none.", "In 14 random cases with no spin in the narrower cells, VASP's r²SCAN+rVV10 gave the saddles' heights over their two ends within 0.008 eV of this program's on average (1.0% of their mean size), and 0.04 eV at worst."], "outcome": "The top is a saddle that was converged on DFT's forces, with a negative curvature along its mode. DFT relaxations from its two sides gave the structures before and after it. Those could stop at 0.05 eV/Å, so either may be a shelf and no true minimum.", "top_above_the_reactants_eV": {"covered": {"rev-vdW-DF2": 0.02, "r²SCAN+rVV10": 0.02, "optB88-vdW": 0.04, "RPBE": 0.04, "range": "0.02 eV, of values near zero (0.02 eV without RPBE)"}, "clean": {"rev-vdW-DF2": 0.11, "r²SCAN+rVV10": 0.15, "optB88-vdW": 0.13, "RPBE": 0.09}}, "top_above_the_free_molecule_eV": {"covered": {"rev-vdW-DF2": -2.32, "r²SCAN+rVV10": -2.87, "optB88-vdW": -2.01, "RPBE": 1.33, "range": "4.20 eV, 197% of their mean size (0.86 eV without RPBE)", "signs": "differ, but only by RPBE's"}, "clean": {"rev-vdW-DF2": -4.65, "r²SCAN+rVV10": -5.3, "optB88-vdW": -4.37, "RPBE": -1.22}}, "rise_of_the_top_from_the_clean_face_eV": {"rev-vdW-DF2": 2.33, "r²SCAN+rVV10": 2.43, "optB88-vdW": 2.35, "RPBE": 2.54, "range": "0.21 eV, 9% of their mean size (0.10 eV without RPBE)", "signs": "agree"}, "entrance": "PET-MAD pressed the molecule through the layer onto the slab and lifted it off in several ways, and DFT relaxed only the highest point of the lowest one or two, with the height of its centre held and springs that keep its bonds from stretching far, which can raise it. A point whose layer then moved by over 0.8 Å is passed over, so the easiest way in may be lower. It lay 2.1 Å from the slab, and at 0.06 eV against the free molecule in rev-vdW-DF2. So no clear barrier over the gas was seen, but the potential may hide one further in. In rev-vdW-DF2 it takes 1.6 eV/Å to hold it there, so it's on a steep slope, and the top lies elsewhere.", "rates": {"about": "By transition-state theory, at kT/h over the highest in free energy of the top and the two sides, with no tunnelling, diffusion or count of equivalent paths. Where two fragments meet, a constant is per site, and is to be multiplied by both coverages. The adsorbate's atoms vibrate harmonically on a rigid slab, with imaginary modes and those under 50 cm⁻¹ raised to that, which understates the entropy of what is loosely bound. They leave out the layer's own vibrations and the entropy of its arrangements. The products apart have no energy here, so no rise to them is counted.", "°C": [200, 300, 400], "forward": {"rev-vdW-DF2_zero_point_change_to_the_top_eV": -0.07, "rev-vdW-DF2_prefactor_over_the_top_at_300_°C_per_s": "5.5e+12", "log10_rate_constant_per_s": {"rev-vdW-DF2": [13.0, 13.1, 13.1], "r²SCAN+rVV10": [13.0, 13.1, 13.1], "optB88-vdW": [13.0, 13.0, 13.0], "RPBE": [13.0, 13.0, 13.0], "range": [0.0, 0.1, 0.1], "range_without_RPBE": [0.0, 0.1, 0.1]}}, "from_the_gas": {"about": "Of an ideal gas that is trapped at every collision, and then either leaves or takes this step, on 15 sites a nm². It assumes a free way to where the path begins, which may be a ready hole in the layer, so the real chance may be orders of magnitude lower.", "collisions_per_site_and_s_at_10_Pa": [4700.0, 4300.0, 4000.0], "log10_chance_per_collision_if_the_way_in_is_free": {"rev-vdW-DF2": [0.0, 0.0, 0.0], "r²SCAN+rVV10": [0.0, 0.0, 0.0], "optB88-vdW": [0.0, 0.0, 0.0], "RPBE": [-18.3, -16.1, -14.5], "range": [18.3, 16.1, 14.5], "range_without_RPBE": [0.0, 0.0, 0.0]}}}, "in_rev-vdW-DF2": {"apart": {"Ru(dmpd)2*": "Ru to 5 Ru; C to 1 Ru (×3); C to 2 Ru (×2); H to 1 Ru", "H*": "H to 2 Ru"}, "along_the_path": {"before": {"eV_against_the_top_on_the_structures_mesh": -0.02, "parting_C20–H21_Å": 1.23, "bonded": "Ru to 5 Ru; C to 1 Ru (×3); C to 2 Ru (×2); H to 1 Ru"}, "top": {"eV_against_the_top_on_the_structures_mesh": 0.0, "parting_C20–H21_Å": 1.4, "bonded": "Ru to 5 Ru; C to 1 Ru (×3); C to 2 Ru (×2); H to 2 Ru"}, "after": {"eV_against_the_top_on_the_structures_mesh": -0.1, "parting_C20–H21_Å": 1.9, "bonded": "Ru to 5 Ru; C to 1 Ru (×3); C to 2 Ru (×2); H to 3 Ru"}}, "at_the_top": {"bonds_to_the_slab_Å": {"Ru1–Ru(s)": [2.76, 2.83, 2.87, 2.9, 2.99], "C12–Ru(s)": [2.19], "C13–Ru(s)": [2.26, 2.43], "C20–Ru(s)": [2.17], "H21–Ru(s)": [1.87, 1.91], "C30–Ru(s)": [2.13], "C31–Ru(s)": [2.2, 2.43]}, "own_bonds_Å": {"Ru1–C2": 2.26, "Ru1–C5": 2.23, "C2–C5": 1.42, "C5–C6": 1.51, "Ru1–C10": 2.28, "C5–C10": 1.43, "C10–C12": 1.46, "C12–C13": 1.45, "C12–C16": 1.51, "Ru1–C20": 2.21, "C20–H21": 1.4, "Ru1–C23": 2.18, "C20–C23": 1.42, "C23–C24": 1.51, "Ru1–C28": 2.23, "C23–C28": 1.43, "C28–C30": 1.5, "C30–C31": 1.45, "C30–C34": 1.52}, "bader_charge_e": -0.53, "bader_charges_e": {"Ru1": 0.41, "C2": -0.17, "C5": -0.06, "C6": 0.03, "C10": -0.1, "C12": -0.07, "C13": -0.24, "C16": 0.03, "C20": -0.32, "C23": -0.06, "C24": 0.03, "C28": -0.09, "C30": -0.07, "C31": -0.22, "C34": 0.02}, "work_function_eV": {"the_layer_alone": 5.53, "with_it": 4.11}, "wavenumbers_cm-1": "360i 66 81 93 100 121 124 138 164 177 192 199 205 214 225 244 249 260 262 271 284 304 317 327 346 369 384 393 408 416 447 456 465 498 525 560 562 587 642 693 695 707 797 804 845 864 869 887 912 918 929 947 953 970 972 978 985 997 999 1001 1011 1032 1038 1105 1165 1168 1197 1232 1254 1269 1297 1337 1342 1347 1350 1357 1363 1373 1375 1405 1412 1418 1423 1424 1425 1427 1435 1438 1442 1453 2804 2862 2874 2877 2904 2926 2927 2929 2980 2983 2987 3002 3004 3016 3017 3026 3035 3041 3045 3053 3057", "to_the_nearest_spectators_Å": ["H22–H(l) 2.02", "H22–H(l) 2.11", "H17–H(l) 2.32"], "structure_Å": "Ru1 0.00 0.00 1.15; C2 0.95 -1.95 1.79; H3 1.76 -2.13 1.08; H4 0.35 -2.85 1.97; C5 1.03 -1.02 2.85; C6 0.54 -1.40 4.23; H7 0.15 -0.56 4.81; H8 1.43 -1.78 4.77; H9 -0.19 -2.22 4.20; C10 1.66 0.26 2.69; H11 1.37 1.01 3.43; C12 3.00 0.51 2.14; C13 3.86 -0.60 1.75; H14 4.92 -0.36 1.81; H15 3.62 -1.59 2.20; C16 3.67 1.76 2.66; H17 2.98 2.62 2.65; H18 4.56 2.03 2.07; H19 3.99 1.59 3.70; C20 -1.56 1.56 1.13; H21 -2.85 1.56 0.58; H22 -1.37 2.64 1.16; C23 -1.52 0.93 2.40; C24 -1.27 1.78 3.62; H25 -2.23 2.21 3.95; H26 -0.60 2.62 3.40; H27 -0.87 1.20 4.46; C28 -1.75 -0.48 2.45; H29 -1.47 -0.91 3.41; C30 -2.97 -1.20 1.96; C31 -2.86 -2.62 1.72; H32 -1.86 -3.06 1.92; H33 -3.69 -3.26 2.03; C34 -4.22 -0.72 2.68; H35 -4.43 0.34 2.48; H36 -4.08 -0.82 3.78; H37 -5.10 -1.31 2.39; Ru(s) 0.62 0.59 -1.61; Ru(s) -1.95 0.72 -0.83; Ru(s) -0.70 -1.69 -0.92; Ru(s) 1.29 2.45 0.02; Ru(s) 2.59 0.13 0.03; Ru(s) 3.85 -2.25 -0.03; Ru(s) -4.50 0.93 -0.15; Ru(s) -3.23 -1.49 -0.13; Ru(s) -1.92 -3.86 -0.15; H(l) -1.58 4.03 -0.28; H(l) 0.49 3.63 1.17; H(l) 2.93 3.41 0.47"}}, "notes": ["Ru(dmpd)2* is bound differently on the clean face (Ru to 5 Ru; C to 1 Ru (×6); H to 1 Ru (×2); C to 2 Ru), so the two faces' values are of unlike states.", "The two faces' tops are bound in unlike ways, so their difference includes a change of path.", "In RPBE the reactant lies above the free molecule at this structure, so barriers and rates from that state mean little there."], "doubts": ["Some of these results are doubtful; see the notes after them."], "notes_on_the_results": {"doubts": ["In rev-vdW-DF2 1 of 6 starts of Ru(dmpd)2* didn't stay as they were. The lowest of those became RuH(CH3C(CH2)CC(CH2)CH3)(dmpd)*, 0.79 eV below the given state, which may be short-lived.", "In rev-vdW-DF2 1 of 4 starts of Ru(dmpd)2* on the clean face didn't stay as they were. The lowest of those became Ru(CH3C(CH)CHC(CH2)CH3)(dmpd)* + H*, 0.27 eV below the given state, which may be short-lived."]}, "run_times": ["a search for a fragment's layers with the learned potential PET-MAD (140 atoms): 1,670 s on 16 vCPUs (AMD EPYC).", "anneals by molecular dynamics, and relaxations with a learned potential, and not DFT (120 atoms): 63 s on one shared H100.", "relaxations with a learned potential, and not DFT (120 atoms): 1 s on one shared H100.", "rev-vdW-DF2 relaxation of a slab in our DFT code, 4 runs (120 atoms): 158 to 213 s each on 16 vCPUs (AMD EPYC).", "rev-vdW-DF2 single point on a slab in our DFT code, with a search for lower electronic states, 4 runs (120 to 157 atoms): 68 to 840 s each on 16 vCPUs (AMD EPYC).", "a search for a fragment's poses with the learned potential PET-MAD (137 atoms): 2,494 s on 16 vCPUs (Intel Xeon).", "a search for a step's saddles with the learned potential PET-MAD, 2 runs (137 to 157 atoms): 2,697 to 3,351 s each on 16 vCPUs (AMD EPYC).", "a search for a fragment's poses among spectators with the learned potential PET-MAD (157 atoms): 1,672 s on 16 vCPUs (Intel Xeon).", "rev-vdW-DF2 search for a saddle and its ends in our DFT code, with the learned potential PET-MAD choosing the steps (157 atoms): 1,771 s on 16 vCPUs (AMD EPYC).", "r²SCAN+rVV10 single point on a slab in our DFT code, with a search for lower electronic states, 2 runs (120 to 157 atoms): 377 to 395 s each on 16 vCPUs (AMD EPYC).", "optB88-vdW single point on a slab in our DFT code, with a search for lower electronic states, 2 runs (120 to 157 atoms): 85 to 125 s each on 16 vCPUs (AMD EPYC, Intel Xeon).", "RPBE single point on a slab in our DFT code, with a search for lower electronic states, 2 runs (120 to 157 atoms): 61 to 63 s each on 16 vCPUs (AMD EPYC).", "rev-vdW-DF2 force constants of an adsorbate by finite differences in our DFT code, 7 runs (157 atoms): 1,092 to 3,696 s each on 16 vCPUs (AMD EPYC, Intel Xeon)."]}